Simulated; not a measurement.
{"formula": "HfRuTe", "space_group": "F-43m", "property": "relaxed structure and formation energy", "method": {"name": "r²SCAN", "program": "dft", "known_error": "On compounds other than oxides and halides in our tests, it missed measured formation enthalpies by 0.06 eV per atom and volumes by 1.6% on average. Its competing phases and elements may have used any of our builds. Put on one zero, their energies agreed within 0.13 meV per atom in nine of ten, but about one magnetic run in fifty ended in another state."}, "notes": ["A learned potential took the relaxation's first steps, and DFT finished it. No distortion of lower symmetry was looked for, except any that an order of spins or orbitals brings, so the crystal may be unstable against one.", "The values with spin–orbit coupling rest on a further run, with no atom moved. All the others leave it out.", "The hull is built from a list of measured and predicted phases of these elements, in the same method. Most of those were relaxed by a learned potential and then loosely by DFT, which in a few left the potential's cell as it was.", "In our tests the cohesive energies of 22 transition metals missed by 0.4 eV per atom on average, and a compound carries its elements' errors in proportion.", "The formation energy is relative to hcp Hf, hcp Ru and trigonal Te.", "Our list of phases has no other structure of this formula, so none was compared."], "caution": "Some of these results are doubtful; see the notes after them.", "values": {"formation_energy_eV_per_atom": -0.719, "energy_above_hull_meV_per_atom": 65, "cohesive_energy_eV_per_atom": 5.7, "band_gap_eV": 0.49, "gap_is_direct": true, "least_direct_gap_eV": 0.49, "density_g_per_cm3": 11.02, "volume_Å3_per_atom": 20.46, "magnetic_order": "none", "formation_energy_with_spin_orbit_eV_per_atom": -0.71, "band_gap_with_spin_orbit_eV": 0.48, "least_direct_gap_with_spin_orbit_eV": 0.48, "dimensions_of_bonding": 3, "is_polar": false, "nearest_neighbours_Å": {"Hf–Ru": 2.71, "Ru–Te": 2.71}, "neighbours": {"Hf": "4 Ru at 2.71 Å and 6 Te at 3.13 Å", "Ru": "4 Hf at 2.71 Å and 4 Te at 2.71 Å [RuTe₄ tetrahedron]", "Te": "4 Ru at 2.71 Å and 6 Hf at 3.13 Å"}, "lowest_mixture_of_other_formulas": [{"formula": "HfTe2", "space_group": "P-3m1", "share_of_atoms": 0.5, "formation_energy_eV_per_atom": -0.994, "structure_is_from": "the Materials Project"}, {"formula": "HfRu", "space_group": "Pm-3m", "share_of_atoms": 0.333, "formation_energy_eV_per_atom": -0.864, "structure_is_from": "the Materials Project"}, {"formula": "Ru", "share_of_atoms": 0.167}], "energy_above_that_mixture_meV_per_atom": 65}, "structure": {"cell": {"a": 6.261}, "sites": [["Hf", "4a", 0, 0, 0], ["Ru", "4c", 0.25, 0.25, 0.25], ["Te", "4b", 0.5, 0.5, 0.5]], "relaxed_in": "r²SCAN", "before_relaxation": {"source": "a calculated one from the Alexandria database", "space_group": "F-43m", "cell": {"a": 6.289}, "sites": [["Hf", "4a", 0, 0, 0], ["Ru", "4c", 0.25, 0.25, 0.25], ["Te", "4b", 0.5, 0.5, 0.5]]}}, "notes_on_the_results": {"notes": ["With a gap as narrow as this crystal's, r²SCAN can put the wrong valley lowest, as it does in Ge.", "Through its 6 Te, Hf shares faces with 4 Ru, edges with 12 Hf, and corners with 6 Hf (Hf–Te–Hf 180°) and 12 Ru. Through its 4 Te, Ru shares faces with 4 Hf, and corners with 12 Hf and 12 Ru (Ru–Te–Ru 109°).", "No moments survive from a start with parallel spins.", "The band gap is direct, at Γ.", "In r²SCAN, a gap as narrow as this crystal's is often half the real one, or less."]}, "run_times": {"relaxation_and_ground_state": ["The learned potential PET-MAD, first guess at the structure, which DFT may not use (3 atoms): 18 s on 4 vCPUs (AMD EPYC).", "r²SCAN single point, 4 runs (3 atoms): from 6 s (5×5×5 k-mesh, spin-polarised) to 8 s (9×9×9 k-mesh) on 4 vCPUs (AMD EPYC), summing to 27 s.", "r²SCAN relaxation (3 atoms, 7×7×7 k-mesh, 4 steps): 9 s on 4 vCPUs (AMD EPYC).", "r²SCAN single point with band energies, 2 runs (3 atoms, 7×7×7 k-mesh): 5 s (bands at 2 k-points) and 15 s (bands at 72 k-points) on 4 vCPUs.", "r²SCAN+SOC single point with band energies (3 atoms, 6×6×6 k-mesh, bands at 6 k-points): 6 s on 4 vCPUs (AMD EPYC).", "Together these used 5.3 vCPU-minutes."]}}